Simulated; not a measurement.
{"formula": "PuTcB2", "space_group": "Pnma", "property": "orbital make-up of the electronic states", "method": {"name": "r²SCAN, with Löwdin's projections of the states", "program": "our DFT code", "known_error": "In our tests on 61 crystals, our DFT code and VASP agreed within 0.05 eV on a centre and 1 point on a share nine times in ten, but another choice of orbitals often changes a share by 10 to 60% of itself, and typically moves a centre by 0.1 eV, or by 0.3 for an early metal's d and 0.7 for a metal's p."}, "notes": ["Our DFT code projects the states on free atoms' orbitals, made orthogonal by Löwdin's method, and our own script averages over energy, so counts and shares are approximate.", "A shell's centre is the mean energy of the middle 80% of its filled states, over all its element's atoms, and its marks are the means around their 10% and 90% points. Its count includes its share of the bonds, so a formally empty shell has one too.", "Energies are from the Fermi level, and states are counted down to −12 eV, or −17 for Pu 6d and B 2p. A shell may have gaps between its marks, so its centre is a mean and needn't be a level. Weight in a distant band can pull a mark far out, and the centre too.", "In reality the 5f states of Pu are much changed by spin–orbit coupling and by correlation, which are left out, so their figures are only a rough guide.", "Densities of states are of both spins, and are converged to about 5%, except beside narrow peaks and in dips. Those at the Fermi level are averaged over about 0.1 eV, so beside a steep edge they take in its tail.", "The rest of the states lies in shells that aren't named, such as most elements' outer s, or in no orbital, as between the atoms. Most metals' empty p shells aren't projected on, so their neighbours' counts and shares take in part of that weight.", "The d shell of Pu is wide enough to take in part of the neighbours' states, so its weight in the filled states and at the Fermi level can be too high.", "The remaining notes are on the crystal's structure and ground state.", "A partly filled 5f shell has several states in r²SCAN, and a calculation can end in one that is up to 0.1 eV per atom above the lowest, with another gap and another ranking of the magnetic orders. In our tests, r²SCAN's volumes for metals with moments on plutonium ran from 6% too small to 10% too large.", "The ground state's moments on plutonium are the spins alone, without the orbital moments that spin–orbit coupling brings. The real moments on plutonium, and their order, may be quite different, and in many such metals they vanish.", "DFT can miss strong correlation in the 5f bands of plutonium, so the real states at the Fermi level may be quite different.", "r²SCAN can give a metal moments that are too large, or that the real one lacks, and can choose the wrong order."], "values": {"filled_shells": {"Pu 6d": {"electrons_per_atom": 2.5, "centre_eV": -3.17, "lower_mark_eV": -8.4, "upper_mark_eV": -0.6}, "Pu 5f": {"electrons_per_atom": 5.2, "centre_eV": -1.24, "lower_mark_eV": -2.5, "upper_mark_eV": -0.4}, "Tc 4d": {"electrons_per_atom": 5.9, "centre_eV": -2.43, "lower_mark_eV": -5.6, "upper_mark_eV": -0.5}, "B 2p": {"electrons_per_atom": 2.3, "centre_eV": -3.82, "lower_mark_eV": -8.0, "upper_mark_eV": -1.0}}, "states_at_the_fermi_level_per_eV_per_atom": 0.45, "mean_states_per_eV_per_atom_in_ranges_from_the_fermi_level": {"−1.5 to 0 eV": 1.14, "−0.3 to 0 eV": 0.75, "0 to 0.3 eV": 0.61, "0 to 1.5 eV": 0.67}, "shares_at_the_fermi_level_percent": {"Pu 5f": 50, "Tc 4d": 25, "Pu 6d": 11, "B 2p": 10, "the rest": 5}, "states_at_the_fermi_level_per_eV_per_atom_of_its_element": {"Pu 6d": 0.19, "Pu 5f": 0.9, "Tc 4d": 0.45, "B 2p": 0.091}}, "structure": {"cell": {"a": 5.835, "b": 5.379, "c": 6.447}, "sites": [["Pu", "4c", 0.0033, 0.25, 0.1572], ["Tc", "4c", 0.1916, 0.25, 0.6835], ["B", "8d", 0.1268, 0.5836, 0.4629]], "relaxed_in": "r²SCAN", "starting_structure": "a calculated one from the Materials Project"}, "ground_state": {"method": "r²SCAN", "program": "our DFT code", "energy_above_hull_meV_per_atom": 0, "magnetic_order": "antiferromagnetic"}, "notes_on_the_results": {"notes": ["Within 1.5 eV of the Fermi level the density of states, per eV and atom and averaged over about 0.1 eV, is highest (1.56) at −1.30 eV. Within 1.5 eV of the Fermi level it is lowest (0.088) at +1.40 eV.", "The remaining notes are on the crystal's structure and ground state.", "Against the structure on which the magnetic orders were first compared, the lowest one's relaxation shifts atoms by up to 0.06 Å."]}, "run_times": {"this_property": ["Our DFT code, r²SCAN single point with density of states (32 atoms, 150 k-points, 704-point k-mesh for the density of states, spin-polarised): 22 min on 16 vCPUs (AMD EPYC)."]}}